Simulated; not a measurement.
{"formula": "VHBrCl6", "space_group": "P1", "property": "refractive index and optical absorption", "method": {"name": "r²SCAN+rVV10 by independent particles, moved to HSE06's gap, without excitons, local fields, phonons or spin–orbit coupling", "program": "dft", "known_error": "We have no test on magnets, and in our tests on 54 other crystals with direct gaps over 1.2 eV, it missed the refractive index measured below the gap by 3% on average."}, "notes": ["HSE06 can hold up moments and open a false gap in a compound that is really a metal, as many with one d electron or a mixed valence are.", "The onsets share the error of HSE06's gap. In our tests on 44 magnetic insulators of 3d metals, HSE06 missed the measured gap, mostly an edge of absorption, by 0.7 eV on average, and was usually too wide.", "The remaining notes are on the crystal's structure and ground state.", "Without a U, the gap in r²SCAN+rVV10 of a compound with moments on an open d shell can be several times too narrow.", "r²SCAN+rVV10 can choose the wrong magnetic order, or give one to a crystal that really has none."], "caution": "Some of these results are doubtful; see the notes after them.", "structure": {"cell": {"a": 5.913, "b": 6.809, "c": 7.679, "alpha": 119.48, "beta": 101.05, "gamma": 109.42}, "sites": [["V", "1a", 0, 0, 0], ["H", "1a", 0.334, 0.559, 0.7246], ["Br", "1a", 0.0736, 0.7643, 0.3972], ["Cl", "1a", 0.0556, 0.7165, 0.6929], ["Cl", "1a", 0.1346, 0.7662, 0.1046], ["Cl", "1a", 0.3723, 0.3403, 0.172], ["Cl", "1a", 0.4989, 0.4781, 0.7502], ["Cl", "1a", 0.7558, 0.0491, 0.7881], ["Cl", "1a", 0.8236, 0.0904, 0.2349]], "relaxed_in": "r²SCAN+rVV10", "starting_structure": "a calculated one from the Alexandria database"}, "values": {"refractive_index_at_long_wavelengths": 2.09, "electronic_permittivity": 4.37, "refractive_index_at_589_nm": 2.31, "refractive_index_at_589_nm_by_polarisation": {"nearly perpendicular to the ac plane": 1.89, "at 13° from a": 2.11, "along c": 2.84}, "birefringence_at_long_wavelengths": 0.677, "birefringence_at_589_nm": 0.955, "abbe_number": null, "onset_of_direct_absorption_at_1_per_μm_eV": 2.41, "onset_above_band_gap_eV": 0.11, "onset_of_direct_absorption_at_10_per_μm_eV": 2.45, "direct_absorption_at_589_nm_per_μm": 0, "efficiency_of_an_ideal_solar_cell_0.5_μm_thick_by_direct_absorption_percent": 9.0}, "ground_state": {"method": "r²SCAN+rVV10", "program": "dft", "energy_above_hull_meV_per_atom": 54, "magnetic_order": "antiferromagnetic"}, "notes_on_the_results": {"notes": ["Every transition is moved up by 1.66 eV, which makes the least direct gap 2.41 eV, as in HSE06. The band gap in HSE06 is 2.30 eV, and without phonons nothing is absorbed between the two.", "The transition across r²SCAN+rVV10's least direct gap is weak: its Kane energy 2|p|²/m is 0.02 eV, as a mean over polarisations. No transition at that point up to 3.0 eV higher has a mean Kane energy of 1 eV. But absorption is strong just above that gap, so the transition across the least direct gap doesn't describe the edge.", "The polarisations' onsets lie close together: their spread, from where one reaches 1 per μm to where all do, is 0.03 eV.", "Up to 9 eV, the mean ε₂, smoothed by 0.1 eV, has 6 peaks, of which the lowest in energy and the most prominent are 2.0 at 2.5 eV, 3.7 at 3.4 eV, 4.7 at 4.3 eV and 6.6 at 4.8 eV.", "The mean index doesn't rise from 656 nm to 486, where it is 2.24 and 1.68, so it has no Abbe number.", "Sunlight (AM1.5G) offers 8.9 mA/cm² above the band gap of 2.30 eV, of which a film 500 nm thick on a mirror, with no reflection at its front, absorbs 4.9 by direct transitions. With only the radiative loss of a perfect absorber with that gap, a film's efficiency would be 9.0%. That is as uncertain as the absorption near the edge.", "The shift exceeds the gap that it corrects, so the strength of the absorption near the edge is uncertain. Where that absorption is strong, the index is uncertain too, even at long wavelengths. In a magnet one shift for all transitions is crude, and those within an ion's own shell, which colour many such crystals, are missing. Local fields would lower the index and the absorption most for light polarised perpendicular to its chains."]}, "run_times": {"this_property": ["HSE06 single point with band energies (18 atoms, 18 k-points, bands at 10 k-points, spin-polarised): 2.4 min on 16 vCPUs (Intel Xeon).", "r²SCAN+rVV10 single point with independent-particle optics (18 atoms, 105 k-points, 156 bands, k·p interpolation between the k-points, spin-polarised): 3.7 min on 16 vCPUs (Intel Xeon).", "r²SCAN+rVV10 single point with independent-particle optics (18 atoms, 105 k-points, 1 k-point for the optics, 38 empty bands, spin-polarised): 3.8 min on 16 vCPUs (Intel Xeon).", "Together these used 2.6 vCPU-hours."]}}